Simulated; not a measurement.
{"formula": "NaCu3F7", "space_group": "C2/c", "property": "band gap and magnetic moments under pressure", "method": {"name": "r²SCAN, from cells of slightly less and more volume with the shape and atoms relaxed, at 0 K", "program": "dft", "known_error": "In our tests of r²SCAN on nine mostly stiff crystals without moments, the gap's dE/d ln V was on average 1.0 eV from the measured one and its dE/dP 7 meV per GPa, though a soft crystal's error per GPa can be many times that, and those tests say nothing of a magnet's slopes."}, "notes": ["The remaining notes are on the crystal's structure and ground state.", "r²SCAN can choose the wrong magnetic order, or give one to a crystal that really has none."], "caution": "The crystal's structure or ground state is in some doubt; see the notes after the results.", "values": {"gap_slope_with_pressure_meV_per_GPa": -15.8, "gap_slope_with_log_volume_eV": 1.04, "least_direct_gap_slope_with_log_volume_eV": 1.01, "log_moment_slope_with_log_volume": 0.03, "hydrostatic_bulk_modulus_GPa": 66.1}, "structure": {"cell": {"a": 12.066, "b": 7.292, "c": 6.894, "beta": 120.65}, "sites": [["Na", "4a", 0, 0, 0], ["Cu", "4b", 0, 0.5, 0], ["Cu", "4c", 0.25, 0.25, 0], ["Cu", "4d", 0.25, 0.25, 0.5], ["F", "4e", 0, 0.3936, 0.25], ["F", "8f", 0.0947, 0.2948, -0.0027], ["F", "8f", 0.1545, 0.0357, 0.3938], ["F", "8f", 0.1724, 0.2971, 0.6822]], "relaxed_in": "r²SCAN", "starting_structure": "a measured one from the Crystallography Open Database"}, "ground_state": {"method": "r²SCAN", "program": "dft", "energy_above_hull_meV_per_atom": 1, "band_gap_eV": 1.44, "magnetic_order": "antiferromagnetic"}, "notes_on_the_results": {"notes": ["With 2% less and more volume (steps of 0.02 in ln V), and the shape and atoms relaxed, in the same magnetic order, the pressure changes by +1.41 and −1.24 GPa, which is a bulk modulus of 66.1 GPa. Each 1% of volume changes a by 0.19%, b by 0.44% and c by 0.18%, and the angles too.", "The r²SCAN gap changes by −21 meV when squeezed and by +21 meV when stretched, so dE/d ln V is 1.04 eV and dE/dP is −15.8 meV per GPa.", "The least direct gap changes by −20 meV when squeezed and by +20 meV when stretched, so its dE/d ln V is 1.01 eV and its dE/dP is −15.3 meV per GPa.", "The integral of the spin density's size, which is 0.26 μB per atom, changes by −0.06% when squeezed and by +0.04% when stretched, so d ln m/d ln V is 0.03.", "The remaining notes are on the crystal's structure and ground state.", "Without a U, the gap in r²SCAN of a compound with moments on an open d shell can be several times too narrow."]}, "run_times": {"this_property": ["r²SCAN relaxation in a fixed cell, 7 runs (22 atoms, 150 k-points, spin-polarised): from 35 s (1 step) to 68 s (4 steps) on 16 vCPUs (AMD EPYC), summing to 6.0 min.", "r²SCAN single point with band energies, 3 runs (22 atoms, 150 k-points, spin-polarised): from 31 s to 39 s (both of those: bands at 86 k-points) on 16 vCPUs (AMD EPYC), summing to 1.8 min.", "Together these used 2.1 vCPU-hours."]}}